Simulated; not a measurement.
{"formula": "Sr3Zn2In", "space_group": "P4/mmm", "property": "relaxed structure and formation energy", "method": {"name": "r²SCAN", "program": "dft", "known_error": "On alloys and other crystals with few anions or none in our tests, it missed measured formation enthalpies by 0.05 eV per atom and volumes by 1.5% on average. Its competing phases and elements may have used any of our builds. Put on one zero, their energies agreed within 0.13 meV per atom in nine of ten, but about one magnetic run in fifty ended in another state."}, "notes": ["A learned potential took the relaxation's first steps, and DFT finished it. No distortion of lower symmetry was looked for, except any that an order of spins or orbitals brings, so the crystal may be unstable against one.", "The hull is built from a list of measured and predicted phases of these elements, in the same method. Most of those were relaxed by a learned potential and then loosely by DFT, which in a few left the potential's cell as it was.", "The states at the Fermi level are averaged over about 0.1 eV.", "A label such as Sr1 counts that element's sites, in the structure's order.", "The formation energy is relative to fcc Sr (ferromagnetic in r²SCAN, unlike the real metal; the moments lower that metal by about 8 meV per Sr atom), hcp Zn and tetragonal In.", "Our list of phases has no other structure of this formula, so none was compared."], "structure": {"cell": {"a": 3.93, "c": 11.936}, "sites": [["Sr", "1a", 0, 0, 0], ["Sr", "2g", 0, 0, 0.3226], ["Zn", "2h", 0.5, 0.5, 0.1639], ["In", "1d", 0.5, 0.5, 0.5]], "relaxed_in": "r²SCAN", "before_relaxation": {"source": "a calculated one from the Alexandria database", "space_group": "P4/mmm", "cell": {"a": 3.99, "c": 11.805}, "sites": [["Sr", "1a", 0, 0, 0], ["Sr", "2g", 0, 0, 0.3254], ["Zn", "2h", 0.5, 0.5, 0.1664], ["In", "1d", 0.5, 0.5, 0.5]]}}, "values": {"formation_energy_eV_per_atom": -0.29, "energy_above_hull_meV_per_atom": 48, "cohesive_energy_eV_per_atom": 2.08, "band_gap_eV": 0.0, "states_at_fermi_level_per_eV_per_atom": 0.59, "unenhanced_sommerfeld_coefficient_mJ_per_K2_per_mol_of_atoms": 1.39, "density_g_per_cm3": 4.58, "volume_Å3_per_atom": 30.72, "magnetic_order": "none", "dimensions_of_bonding": 3, "is_polar": false, "nearest_neighbours_Å": {"Sr–Zn": 3.36, "Sr–In": 3.49}, "neighbours": {"Sr1": "8 Zn at 3.40 Å and 6 Sr (2 at 3.85 and 4 at 3.93 Å)", "Sr2": "4 Zn at 3.36 Å, 4 In at 3.49 Å and 5 Sr (1 at 3.85 and 4 at 3.93 Å)", "Zn": "8 Sr (4 at 3.36 and 4 at 3.40 Å) [cube]", "In": "8 Sr at 3.49 Å"}, "shortest_distances_of_other_pairs_Å": {"Zn–Zn": 3.91, "In–In": 3.93}, "lowest_mixture_of_other_formulas": [{"formula": "SrZn2", "space_group": "Imma", "share_of_atoms": 0.5, "formation_energy_eV_per_atom": -0.246, "structure_is_from": "the Materials Project"}, {"formula": "Sr28In11", "space_group": "Imm2", "share_of_atoms": 0.283, "formation_energy_eV_per_atom": -0.388, "structure_is_from": "the Materials Project"}, {"formula": "Sr3In2", "space_group": "C2/c", "share_of_atoms": 0.217, "formation_energy_eV_per_atom": -0.484, "structure_is_by_analogy": true}], "energy_above_that_mixture_meV_per_atom": 48}, "notes_on_the_results": {"notes": ["The relaxed crystal is itself among the listed phases, one from Alexandria.", "No lower state came from starting with parallel or opposed spins."]}, "run_times": {"relaxation_and_ground_state": ["The learned potential PET-MAD, first guess at the structure, which DFT may not use (6 atoms): 12 s on 4 vCPUs (Intel Xeon).", "r²SCAN single point, 13 runs: from 7 s (6 atoms, 243 k-points, light settings) to 17 s (12 atoms, 100 k-points, spin-polarised, light settings) on 4 vCPUs (AMD EPYC), summing to 2.5 min.", "r²SCAN single point (12 atoms, 128 k-points, spin-polarised, light settings): 11 s on 16 vCPUs (AMD EPYC).", "r²SCAN relaxation (6 atoms, 196 k-points, 5 steps): 16 s on 4 vCPUs (AMD EPYC).", "r²SCAN relaxation (6 atoms, 486 k-points, 5 steps): 10 s on 16 vCPUs (AMD EPYC).", "r²SCAN single point with band energies (6 atoms, 256 k-points, bands at 126 k-points): 15 s on 4 vCPUs (AMD EPYC).", "Together these used 18 vCPU-minutes."]}}